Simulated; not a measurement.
{"material": "amorphous Sc₀.₉Ti₀.₁O₁.₅₅ on 4H-SiC", "family": "amorphous insulators on GaN and silicon carbide", "design": {"channel": "4H-SiC", "host": "Sc", "guest": "Ti", "share": 0.1, "nitrogen": 0}, "what": "one periodic stack of partly crystallised Sc₀.₉Ti₀.₁O₁.₅₅ and 4H-SiC(0001), with two interfaces", "formula": "Sc36Ti4C120H24O74Si120", "method": "Quenched from the melt with the learned potential PET-MAD, and partly relaxed in r²SCAN with the channel's inner planes held. The barriers use this stack's line-up, HSE06 edges for the channel, and dielectric-dependent PBE0 edges for the vibrating glass. The channel is two mirrored halves, whose backs are capped with hydrogen and face each other across a gap.", "check_against_measurements": {"summary": "Barriers for holes were compared with 18 photoemission values from three groups, mostly of simple oxides on GaN. A change of insulator within one group's values was 0.63 eV off, against 1.03 eV for predicting no change, but among the metal oxides alone it was hardly better than predicting no change. Barriers for electrons failed the same check (1.6 eV off, no better than no change), and oxynitrides, the interface's own dipole and the other properties are unchecked.", "properties": {"barrier for holes": {"bar": "missed, with an error in a change of 0.63 eV, where 0.5 was allowed and predicting no change gives 1.03", "least_change_taken_as_resolved": "0.65 eV"}}, "failed": {"barrier for electrons": "an error in a change of 1.63 eV, against a bar of 0.50 and 1.60 for predicting no change"}}, "known_limit": "Against 12 measured cases on GaN and SiC, ten of this method's conduction edges were within about 0.8 eV, as often high as low. MgO's was about 3 eV too low, and that of an oxide of Al and Ti 1.5 eV too high. So a change in the barrier for electrons between insulators was no better than predicting none.", "caveats": ["By our own rule, a cell is partly crystallised if its cations' strongest Bragg peak is over half a perfect crystal's. Glassy ones have 0.15 to 0.4 of it, and some lie between.", "The hybrid's gaps of these glasses can miss those of real films by about 2 eV either way. Silica's is 9.9 eV against a measured 8.9 (Afanas'ev and Stesmans, 2000), and MgO's barriers on GaN are 2.3 eV for holes and 0.1 for electrons, against a measured 1.2 and 2.8 (Supardan and colleagues, 2019)."], "quench_ps": 13.8, "partly_crystallised": true, "strongest_bragg_peak_of_the_cations": 0.762, "barriers_ev": {"electrons": 0.414, "holes": 2.321}, "r2scan_gap_at_one_k_point_ev": 2.122, "largest_force_left_ev_angstrom": 0.089, "structure_from_learned_potential": {"lattice_angstrom": [[9.228, 5.328, 0.0], [-9.228, 5.328, 0.0], [0.0, 0.0, 43.522]], "sites_fractional": [["Si", 0.0031, 0.5083, 0.6301], ["Si", 0.1694, 0.8397, 0.6291], ["Si", 0.0044, 0.008, 0.6304], ["Si", 0.1713, 0.3398, 0.6296], ["Si", 0.333, 0.6699, 0.6304], ["Si", 0.3371, 0.1709, 0.6298], ["Si", 0.5028, 0.5085, 0.631], ["Si", 0.6694, 0.8395, 0.63], ["Si", 0.5046, 0.0072, 0.631], ["Si", 0.6706, 0.3394, 0.6291], ["Si", 0.8331, 0.6705, 0.63], ["Si", 0.8368, 0.1707, 0.6305], ["C", 0.169, 0.6721, 0.6152], ["C", 0.3375, 0.0046, 0.6153], ["C", 0.1707, 0.1722, 0.6153], ["C", 0.3363, 0.5055, 0.6154], ["C", 0.5011, 0.8378, 0.6165], ["C", 0.5026, 0.3399, 0.6161], ["C", 0.6682, 0.6721, 0.6154], ["C", 0.8364, 0.0046, 0.6155], ["C", 0.6703, 0.1714, 0.6155], ["C", 0.8362, 0.5055, 0.615], ["C", 0.001, 0.8383, 0.616], ["C", 0.0026, 0.339, 0.6163], ["Si", 0.167, 0.6674, 0.5719], ["Si", 0.3343, 0.0007, 0.5719], ["Si", 0.1673, 0.1675, 0.572], ["Si", 0.334, 0.5009, 0.572], ["Si", 0.4999, 0.8341, 0.5724], ["Si", 0.5002, 0.3346, 0.5723], ["Si", 0.6667, 0.6675, 0.5721], ["Si", 0.8339, 0.0006, 0.5721], ["Si", 0.6672, 0.1672, 0.5721], ["Si", 0.8339, 0.5009, 0.5718], ["Si", 0.9998, 0.8342, 0.5722], ["Si", 0.0002, 0.3342, 0.5723], ["C", 0.1667, 0.5, 0.5575], ["C", 0.3333, 0.8333, 0.5575], ["C", 0.1667, 1.0, 0.5575], ["C", 0.3333, 0.3333, 0.5575], ["C", 0.5, 0.6667, 0.5575], ["C", 0.5, 0.1667, 0.5575], ["C", 0.6667, 0.5, 0.5575], ["C", 0.8333, 0.8333, 0.5575], ["C", 0.6667, 1.0, 0.5575], ["C", 0.8333, 0.3333, 0.5575], ["C", 0.0, 0.6667, 0.5575], ["C", 0.0, 0.1667, 0.5575], ["Si", 0.1667, 0.5, 0.514], ["Si", 0.3333, 0.8333, 0.514], ["Si", 0.1667, 1.0, 0.514], ["Si", 0.3333, 0.3333, 0.514], ["Si", 0.5, 0.6667, 0.514], ["Si", 0.5, 0.1667, 0.514], ["Si", 0.6667, 0.5, 0.514], ["Si", 0.8333, 0.8333, 0.514], ["Si", 0.6667, 1.0, 0.514], ["Si", 0.8333, 0.3333, 0.514], ["Si", 0.0, 0.6667, 0.514], ["Si", 0.0, 0.1667, 0.514], ["C", 0.1667, 0.6667, 0.4995], ["C", 0.3333, 0.0, 0.4995], ["C", 0.1667, 0.1667, 0.4995], ["C", 0.3333, 0.5, 0.4995], ["C", 0.5, 0.8333, 0.4995], ["C", 0.5, 0.3333, 0.4995], ["C", 0.6667, 0.6667, 0.4995], ["C", 0.8333, 0.0, 0.4995], ["C", 0.6667, 0.1667, 0.4995], ["C", 0.8333, 0.5, 0.4995], ["C", 0.0, 0.8333, 0.4995], ["C", 0.0, 0.3333, 0.4995], ["Si", 0.1667, 0.6667, 0.4561], ["Si", 0.3333, 0.0, 0.4561], ["Si", 0.1667, 0.1667, 0.4561], ["Si", 0.3333, 0.5, 0.4561], ["Si", 0.5, 0.8333, 0.4561], ["Si", 0.5, 0.3333, 0.4561], ["Si", 0.6667, 0.6667, 0.4561], ["Si", 0.8333, 0.0, 0.4561], ["Si", 0.6667, 0.1667, 0.4561], ["Si", 0.8333, 0.5, 0.4561], ["Si", 0.0, 0.8333, 0.4561], ["Si", 0.0, 0.3333, 0.4561], ["C", 1.0, 0.5, 0.4418], ["C", 0.1667, 0.8333, 0.4418], ["C", 0.0, 0.0, 0.4418], ["C", 0.1667, 0.3333, 0.4418], ["C", 0.3333, 0.6667, 0.4418], ["C", 0.3333, 0.1667, 0.4418], ["C", 0.5, 0.5, 0.4418], ["C", 0.6667, 0.8333, 0.4418], ["C", 0.5, 1.0, 0.4418], ["C", 0.6667, 0.3333, 0.4418], ["C", 0.8333, 0.6667, 0.4418], ["C", 0.8333, 0.1667, 0.4418], ["Si", 1.0, 0.5, 0.3983], ["Si", 0.1667, 0.8333, 0.3983], ["Si", 0.0, 0.0, 0.3983], ["Si", 0.1667, 0.3333, 0.3983], ["Si", 0.3333, 0.6667, 0.3983], ["Si", 0.3333, 0.1667, 0.3983], ["Si", 0.5, 0.5, 0.3983], ["Si", 0.6667, 0.8333, 0.3983], ["Si", 0.5, 1.0, 0.3983], ["Si", 0.6667, 0.3333, 0.3983], ["Si", 0.8333, 0.6667, 0.3983], ["Si", 0.8333, 0.1667, 0.3983], ["C", 0.1667, 0.6667, 0.3838], ["C", 0.3333, 0.0, 0.3838], ["C", 0.1667, 0.1667, 0.3838], ["C", 0.3333, 0.5, 0.3838], ["C", 0.5, 0.8333, 0.3838], ["C", 0.5, 0.3333, 0.3838], ["C", 0.6667, 0.6667, 0.3838], ["C", 0.8333, 0.0, 0.3838], ["C", 0.6667, 0.1667, 0.3838], ["C", 0.8333, 0.5, 0.3838], ["C", 0.0, 0.8333, 0.3838], ["C", 0.0, 0.3333, 0.3838], ["H", 0.1667, 0.6667, 0.3592], ["H", 0.3333, 0.0, 0.3592], ["H", 0.1667, 0.1667, 0.3592], ["H", 0.3333, 0.5, 0.3592], ["H", 0.5, 0.8333, 0.3592], ["H", 0.5, 0.3333, 0.3592], ["H", 0.6667, 0.6667, 0.3592], ["H", 0.8333, 0.0, 0.3592], ["H", 0.6667, 0.1667, 0.3592], ["H", 0.8333, 0.5, 0.3592], ["H", 0.0, 0.8333, 0.3592], ["H", 0.0, 0.3333, 0.3592], ["Si", 0.996, 0.4929, 0.9989], ["Si", 0.1641, 0.8296, 0.9997], ["Si", 0.9958, 0.9921, 0.9991], ["Si", 0.1672, 0.3315, 0.9986], ["Si", 0.3276, 0.6617, 0.0003], ["Si", 0.3331, 0.1633, 0.9994], ["Si", 0.4952, 0.4925, 0.9984], ["Si", 0.6633, 0.8262, 0.001], ["Si", 0.4994, 0.9933, 0.9998], ["Si", 0.6628, 0.3322, 0.9976], ["Si", 0.8349, 0.6612, 0.0006], ["Si", 0.8301, 0.1604, 0.0003], ["C", 0.1614, 0.6618, 0.0142], ["C", 0.3331, 0.9964, 0.0136], ["C", 0.1644, 0.1623, 0.013], ["C", 0.3322, 0.4968, 0.0141], ["C", 0.4969, 0.8274, 0.0149], ["C", 0.4977, 0.3296, 0.0139], ["C", 0.6642, 0.6595, 0.0136], ["C", 0.831, 0.9952, 0.0145], ["C", 0.6647, 0.1648, 0.0131], ["C", 0.8308, 0.4934, 0.0143], ["C", 0.9991, 0.8299, 0.015], ["C", 0.9983, 0.3278, 0.0136], ["Si", 0.1653, 0.6657, 0.0576], ["Si", 0.3334, 0.9995, 0.0575], ["Si", 0.1663, 0.166, 0.0571], ["Si", 0.3333, 0.4993, 0.0575], ["Si", 0.4993, 0.8323, 0.058], ["Si", 0.4998, 0.3329, 0.0574], ["Si", 0.6658, 0.665, 0.0575], ["Si", 0.8333, 0.9994, 0.0579], ["Si", 0.6664, 0.1669, 0.0573], ["Si", 0.8328, 0.4986, 0.0576], ["Si", 0.0, 0.8329, 0.0579], ["Si", 0.9998, 0.3325, 0.0574], ["C", 0.1667, 0.5, 0.0722], ["C", 0.3333, 0.8333, 0.0722], ["C", 0.1667, 1.0, 0.0722], ["C", 0.3333, 0.3333, 0.0722], ["C", 0.5, 0.6667, 0.0722], ["C", 0.5, 0.1667, 0.0722], ["C", 0.6667, 0.5, 0.0722], ["C", 0.8333, 0.8333, 0.0722], ["C", 0.6667, 1.0, 0.0722], ["C", 0.8333, 0.3333, 0.0722], ["C", 0.0, 0.6667, 0.0722], ["C", 0.0, 0.1667, 0.0722], ["Si", 0.1667, 0.5, 0.1157], ["Si", 0.3333, 0.8333, 0.1157], ["Si", 0.1667, 1.0, 0.1157], ["Si", 0.3333, 0.3333, 0.1157], ["Si", 0.5, 0.6667, 0.1157], ["Si", 0.5, 0.1667, 0.1157], ["Si", 0.6667, 0.5, 0.1157], ["Si", 0.8333, 0.8333, 0.1157], ["Si", 0.6667, 1.0, 0.1157], ["Si", 0.8333, 0.3333, 0.1157], ["Si", 0.0, 0.6667, 0.1157], ["Si", 0.0, 0.1667, 0.1157], ["C", 0.1667, 0.6667, 0.1302], ["C", 0.3333, 0.0, 0.1302], ["C", 0.1667, 0.1667, 0.1302], ["C", 0.3333, 0.5, 0.1302], ["C", 0.5, 0.8333, 0.1302], ["C", 0.5, 0.3333, 0.1302], ["C", 0.6667, 0.6667, 0.1302], ["C", 0.8333, 0.0, 0.1302], ["C", 0.6667, 0.1667, 0.1302], ["C", 0.8333, 0.5, 0.1302], ["C", 0.0, 0.8333, 0.1302], ["C", 0.0, 0.3333, 0.1302], ["Si", 0.1667, 0.6667, 0.1736], ["Si", 0.3333, 0.0, 0.1736], ["Si", 0.1667, 0.1667, 0.1736], ["Si", 0.3333, 0.5, 0.1736], ["Si", 0.5, 0.8333, 0.1736], ["Si", 0.5, 0.3333, 0.1736], ["Si", 0.6667, 0.6667, 0.1736], ["Si", 0.8333, 0.0, 0.1736], ["Si", 0.6667, 0.1667, 0.1736], ["Si", 0.8333, 0.5, 0.1736], ["Si", 0.0, 0.8333, 0.1736], ["Si", 0.0, 0.3333, 0.1736], ["C", 1.0, 0.5, 0.1879], ["C", 0.1667, 0.8333, 0.1879], ["C", 0.0, 0.0, 0.1879], ["C", 0.1667, 0.3333, 0.1879], ["C", 0.3333, 0.6667, 0.1879], ["C", 0.3333, 0.1667, 0.1879], ["C", 0.5, 0.5, 0.1879], ["C", 0.6667, 0.8333, 0.1879], ["C", 0.5, 1.0, 0.1879], ["C", 0.6667, 0.3333, 0.1879], ["C", 0.8333, 0.6667, 0.1879], ["C", 0.8333, 0.1667, 0.1879], ["Si", 1.0, 0.5, 0.2314], ["Si", 0.1667, 0.8333, 0.2314], ["Si", 0.0, 0.0, 0.2314], ["Si", 0.1667, 0.3333, 0.2314], ["Si", 0.3333, 0.6667, 0.2314], ["Si", 0.3333, 0.1667, 0.2314], ["Si", 0.5, 0.5, 0.2314], ["Si", 0.6667, 0.8333, 0.2314], ["Si", 0.5, 1.0, 0.2314], ["Si", 0.6667, 0.3333, 0.2314], ["Si", 0.8333, 0.6667, 0.2314], ["Si", 0.8333, 0.1667, 0.2314], ["C", 0.1667, 0.6667, 0.2459], ["C", 0.3333, 0.0, 0.2459], ["C", 0.1667, 0.1667, 0.2459], ["C", 0.3333, 0.5, 0.2459], ["C", 0.5, 0.8333, 0.2459], ["C", 0.5, 0.3333, 0.2459], ["C", 0.6667, 0.6667, 0.2459], ["C", 0.8333, 0.0, 0.2459], ["C", 0.6667, 0.1667, 0.2459], ["C", 0.8333, 0.5, 0.2459], ["C", 0.0, 0.8333, 0.2459], ["C", 0.0, 0.3333, 0.2459], ["H", 0.1667, 0.6667, 0.2705], ["H", 0.3333, 0.0, 0.2705], ["H", 0.1667, 0.1667, 0.2705], ["H", 0.3333, 0.5, 0.2705], ["H", 0.5, 0.8333, 0.2705], ["H", 0.5, 0.3333, 0.2705], ["H", 0.6667, 0.6667, 0.2705], ["H", 0.8333, 0.0, 0.2705], ["H", 0.6667, 0.1667, 0.2705], ["H", 0.8333, 0.5, 0.2705], ["H", 0.0, 0.8333, 0.2705], ["H", 0.0, 0.3333, 0.2705], ["O", 0.0052, 0.5279, 0.6679], ["O", 0.2767, 0.1695, 0.9057], ["Sc", 0.7504, 0.2322, 0.7557], ["O", 0.2897, 0.0759, 0.786], ["Sc", 0.0001, 0.3, 0.9323], ["O", 0.293, 0.6532, 0.728], ["O", 0.2004, 0.4321, 0.8419], ["Sc", 0.9854, 0.2561, 0.8129], ["O", 0.8186, 0.6606, 0.6677], ["O", 0.2975, 0.5726, 0.7846], ["Sc", 0.3514, 0.5386, 0.9309], ["O", 0.6819, 0.8604, 0.7287], ["O", 0.1679, 0.4418, 0.9041], ["O", 0.1775, 0.3461, 0.6673], ["Sc", 0.2444, 0.778, 0.8182], ["O", 0.6254, 0.3358, 0.8438], ["O", 0.7835, 0.0978, 0.7889], ["O", 0.8525, 0.1531, 0.7271], ["O", 0.3982, 0.7255, 0.9076], ["Sc", 0.1141, 0.0373, 0.8181], ["Sc", 0.885, 0.0125, 0.7581], ["O", 0.5566, 0.2796, 0.9], ["O", 0.5306, 0.5603, 0.8375], ["O", 0.7153, 0.8818, 0.9079], ["Sc", 0.3535, 0.9846, 0.7533], ["O", 0.3081, 0.1991, 0.8439], ["Sc", 0.8899, 0.9849, 0.8752], ["O", 0.8044, 0.6067, 0.8476], ["O", 0.7976, 0.6418, 0.7261], ["Sc", 0.8333, 0.5059, 0.6956], ["O", 0.1685, 0.8376, 0.962], ["Ti", 0.1285, 0.5488, 0.7596], ["O", 0.6519, 0.3031, 0.7852], ["O", 0.1698, 0.8572, 0.727], ["Sc", 0.0423, 0.4774, 0.8731], ["O", 0.4347, 0.3726, 0.7779], ["Sc", 0.2325, 0.7451, 0.9275], ["O", 0.5213, 0.0351, 0.8501], ["O", 0.3174, 0.6596, 0.6682], ["Sc", 0.6941, 0.225, 0.8738], ["O", 0.5038, 0.5271, 0.6688], ["O", 0.9781, 0.8797, 0.9029], ["O", 0.6675, 0.8283, 0.9632], ["Sc", 0.4614, 0.2525, 0.8092], ["O", 0.9877, 0.9728, 0.9616], ["Sc", 0.1964, 0.2777, 0.8774], ["O", 0.1209, 0.6979, 0.7792], ["Sc", 0.4861, 0.7226, 0.7553], ["O", 0.0335, 0.1474, 0.8449], ["Sc", 0.0067, 0.7538, 0.8676], ["Ti", 0.451, 0.3085, 0.9293], ["Sc", 0.2429, 0.2307, 0.7542], ["O", 0.9407, 0.8772, 0.8419], ["O", 0.0427, 0.6335, 0.9026], ["O", 0.5587, 0.067, 0.7295], ["Sc", 0.3555, 0.068, 0.8722], ["O", 0.2008, 0.9099, 0.8426], ["O", 0.4262, 0.4362, 0.9016], ["Sc", 0.1745, 0.6961, 0.6961], ["O", 0.4788, 0.4764, 0.9602], ["O", 0.3419, 0.161, 0.6674], ["Sc", 0.6314, 0.4693, 0.7557], ["O", 0.6713, 0.8462, 0.6679], ["O", 0.6755, 0.3443, 0.6668], ["O", 0.9697, 0.3924, 0.7783], ["O", 0.9359, 0.8753, 0.7809], ["O", 0.0096, 0.5624, 0.7273], ["Sc", 0.806, 0.7812, 0.9328], ["Sc", 0.3317, 0.5054, 0.6982], ["O", 0.3982, 0.7402, 0.8392], ["Ti", 0.6652, 0.9891, 0.9397], ["O", 0.0561, 0.0641, 0.7267], ["O", 0.0204, 0.0269, 0.668], ["O", 0.3359, 0.1635, 0.9613], ["O", 0.0588, 0.6179, 0.8396], ["O", 0.1719, 0.3435, 0.961], ["Sc", 0.1717, 0.0085, 0.6963], ["O", 0.3144, 0.6585, 0.9631], ["Sc", 0.0229, 0.2007, 0.6978], ["O", 0.6136, 0.7715, 0.7918], ["Sc", 0.8175, 0.4592, 0.8188], ["O", 0.8218, 0.1452, 0.9612], ["O", 0.077, 0.1698, 0.7847], ["Sc", 0.9683, 0.7326, 0.7562], ["O", 0.6558, 0.3451, 0.9599], ["Sc", 0.1554, 0.9941, 0.9329], ["O", 0.8408, 0.1617, 0.6682], ["O", 0.1712, 0.8466, 0.6669], ["Sc", 0.6022, 0.9439, 0.8119], ["Sc", 0.5202, 0.1932, 0.6967], ["O", 0.35, 0.1495, 0.7255], ["O", 0.9854, 0.4776, 0.9612], ["Sc", 0.5415, 0.868, 0.878], ["Sc", 0.6114, 0.4851, 0.8722], ["O", 0.7051, 0.9104, 0.8473], ["O", 0.7922, 0.592, 0.7863], ["O", 0.8743, 0.3198, 0.8431], ["O", 0.514, 0.9804, 0.9623], ["Ti", 0.3712, 0.5668, 0.824], ["O", 0.4255, 0.8853, 0.7832], ["O", 0.187, 0.3547, 0.7271], ["O", 0.6266, 0.0559, 0.9049], ["O", 0.8448, 0.6582, 0.9634], ["Sc", 0.7651, 0.7384, 0.8164], ["Sc", 0.6769, 0.0074, 0.6985], ["O", 0.7386, 0.5902, 0.9086], ["O", 0.6854, 0.3541, 0.7253], ["O", 0.8653, 0.3511, 0.9039], ["O", 0.0052, 0.1611, 0.903], ["Sc", 0.8361, 0.4954, 0.9322], ["Sc", 0.6763, 0.6975, 0.6983], ["O", 0.5092, 0.5716, 0.7288], ["O", 0.5211, 0.0242, 0.6689], ["O", 0.2684, 0.9209, 0.905]]}, "structure_after_r2scan": {"lattice_angstrom": [[9.228, 5.328, 0.0], [-9.228, 5.328, 0.0], [0.0, 0.0, 43.522]], "sites_fractional": [["Si", 0.0016, 0.5067, 0.6301], ["Si", 0.1684, 0.8383, 0.6291], ["Si", 0.0037, 0.0066, 0.6302], ["Si", 0.1699, 0.3383, 0.6293], ["Si", 0.332, 0.6686, 0.6304], ["Si", 0.336, 0.1695, 0.6298], ["Si", 0.5016, 0.5069, 0.6309], ["Si", 0.6687, 0.8384, 0.6299], ["Si", 0.5038, 0.0059, 0.6308], ["Si", 0.6694, 0.3379, 0.629], ["Si", 0.832, 0.6694, 0.6299], ["Si", 0.8359, 0.1692, 0.6303], ["C", 0.168, 0.6709, 0.6153], ["C", 0.3365, 0.0034, 0.6154], ["C", 0.17, 0.1712, 0.6153], ["C", 0.3353, 0.5045, 0.6154], ["C", 0.5003, 0.8367, 0.6166], ["C", 0.5016, 0.3386, 0.6162], ["C", 0.6673, 0.6711, 0.6155], ["C", 0.8358, 0.0034, 0.6155], ["C", 0.6696, 0.1704, 0.6156], ["C", 0.835, 0.5043, 0.6152], ["C", 0.0003, 0.837, 0.6161], ["C", 0.0014, 0.338, 0.6163], ["Si", 0.1669, 0.6672, 0.5719], ["Si", 0.3342, 0.0004, 0.572], ["Si", 0.1673, 0.1673, 0.572], ["Si", 0.3339, 0.5008, 0.572], ["Si", 0.4997, 0.8338, 0.5724], ["Si", 0.4999, 0.3344, 0.5722], ["Si", 0.6665, 0.6673, 0.5721], ["Si", 0.8338, 0.0004, 0.5721], ["Si", 0.6672, 0.167, 0.5721], ["Si", 0.8337, 0.5007, 0.5719], ["Si", 0.9996, 0.8338, 0.5722], ["Si", 0.9999, 0.334, 0.5723], ["C", 0.1667, 0.5, 0.5575], ["C", 0.3333, 0.8333, 0.5575], ["C", 0.1667, 1.0, 0.5575], ["C", 0.3333, 0.3333, 0.5575], ["C", 0.5, 0.6667, 0.5575], ["C", 0.5, 0.1667, 0.5575], ["C", 0.6667, 0.5, 0.5575], ["C", 0.8333, 0.8333, 0.5575], ["C", 0.6667, 1.0, 0.5575], ["C", 0.8333, 0.3333, 0.5575], ["C", 0.0, 0.6667, 0.5575], ["C", 0.0, 0.1667, 0.5575], ["Si", 0.1667, 0.5, 0.514], ["Si", 0.3333, 0.8333, 0.514], ["Si", 0.1667, 1.0, 0.514], ["Si", 0.3333, 0.3333, 0.514], ["Si", 0.5, 0.6667, 0.514], ["Si", 0.5, 0.1667, 0.514], ["Si", 0.6667, 0.5, 0.514], ["Si", 0.8333, 0.8333, 0.514], ["Si", 0.6667, 1.0, 0.514], ["Si", 0.8333, 0.3333, 0.514], ["Si", 0.0, 0.6667, 0.514], ["Si", 0.0, 0.1667, 0.514], ["C", 0.1667, 0.6667, 0.4995], ["C", 0.3333, 0.0, 0.4995], ["C", 0.1667, 0.1667, 0.4995], ["C", 0.3333, 0.5, 0.4995], ["C", 0.5, 0.8333, 0.4995], ["C", 0.5, 0.3333, 0.4995], ["C", 0.6667, 0.6667, 0.4995], ["C", 0.8333, 0.0, 0.4995], ["C", 0.6667, 0.1667, 0.4995], ["C", 0.8333, 0.5, 0.4995], ["C", 0.0, 0.8333, 0.4995], ["C", 0.0, 0.3333, 0.4995], ["Si", 0.1667, 0.6667, 0.4561], ["Si", 0.3333, 0.0, 0.4561], ["Si", 0.1667, 0.1667, 0.4561], ["Si", 0.3333, 0.5, 0.4561], ["Si", 0.5, 0.8333, 0.4561], ["Si", 0.5, 0.3333, 0.4561], ["Si", 0.6667, 0.6667, 0.4561], ["Si", 0.8333, 0.0, 0.4561], ["Si", 0.6667, 0.1667, 0.4561], ["Si", 0.8333, 0.5, 0.4561], ["Si", 0.0, 0.8333, 0.4561], ["Si", 0.0, 0.3333, 0.4561], ["C", 1.0, 0.5, 0.4418], ["C", 0.1667, 0.8333, 0.4418], ["C", 0.0, 0.0, 0.4418], ["C", 0.1667, 0.3333, 0.4418], ["C", 0.3333, 0.6667, 0.4418], ["C", 0.3333, 0.1667, 0.4418], ["C", 0.5, 0.5, 0.4418], ["C", 0.6667, 0.8333, 0.4418], ["C", 0.5, 1.0, 0.4418], ["C", 0.6667, 0.3333, 0.4418], ["C", 0.8333, 0.6667, 0.4418], ["C", 0.8333, 0.1667, 0.4418], ["Si", 1.0, 0.5, 0.3983], ["Si", 0.1667, 0.8333, 0.3983], ["Si", 0.0, 0.0, 0.3983], ["Si", 0.1667, 0.3333, 0.3983], ["Si", 0.3333, 0.6667, 0.3983], ["Si", 0.3333, 0.1667, 0.3983], ["Si", 0.5, 0.5, 0.3983], ["Si", 0.6667, 0.8333, 0.3983], ["Si", 0.5, 1.0, 0.3983], ["Si", 0.6667, 0.3333, 0.3983], ["Si", 0.8333, 0.6667, 0.3983], ["Si", 0.8333, 0.1667, 0.3983], ["C", 0.1667, 0.6667, 0.3838], ["C", 0.3333, 0.0, 0.3838], ["C", 0.1667, 0.1667, 0.3838], ["C", 0.3333, 0.5, 0.3838], ["C", 0.5, 0.8333, 0.3838], ["C", 0.5, 0.3333, 0.3838], ["C", 0.6667, 0.6667, 0.3838], ["C", 0.8333, 0.0, 0.3838], ["C", 0.6667, 0.1667, 0.3838], ["C", 0.8333, 0.5, 0.3838], ["C", 0.0, 0.8333, 0.3838], ["C", 0.0, 0.3333, 0.3838], ["H", 0.1667, 0.6667, 0.3592], ["H", 0.3333, 0.0, 0.3592], ["H", 0.1667, 0.1667, 0.3592], ["H", 0.3333, 0.5, 0.3592], ["H", 0.5, 0.8333, 0.3592], ["H", 0.5, 0.3333, 0.3592], ["H", 0.6667, 0.6667, 0.3592], ["H", 0.8333, 0.0, 0.3592], ["H", 0.6667, 0.1667, 0.3592], ["H", 0.8333, 0.5, 0.3592], ["H", 0.0, 0.8333, 0.3592], ["H", 0.0, 0.3333, 0.3592], ["Si", 0.9956, 0.4928, 0.9991], ["Si", 0.1638, 0.8293, 0.9999], ["Si", 0.9958, 0.9919, 0.9992], ["Si", 0.1666, 0.331, 0.9988], ["Si", 0.3274, 0.6617, 0.0005], ["Si", 0.3327, 0.163, 0.9997], ["Si", 0.4949, 0.4924, 0.9987], ["Si", 0.6635, 0.8263, 0.0013], ["Si", 0.4994, 0.9932, 0.9999], ["Si", 0.6619, 0.3319, 0.9979], ["Si", 0.8348, 0.6614, 0.0008], ["Si", 0.8296, 0.1598, 0.0004], ["C", 0.1613, 0.6617, 0.0142], ["C", 0.3332, 0.9963, 0.0136], ["C", 0.1642, 0.1622, 0.013], ["C", 0.3318, 0.4968, 0.0141], ["C", 0.4969, 0.8272, 0.0148], ["C", 0.497, 0.3293, 0.014], ["C", 0.6642, 0.6595, 0.0136], ["C", 0.831, 0.9951, 0.0145], ["C", 0.6644, 0.1648, 0.0131], ["C", 0.8304, 0.4935, 0.0142], ["C", 0.9989, 0.8297, 0.015], ["C", 0.9978, 0.3275, 0.0135], ["Si", 0.1651, 0.6656, 0.0576], ["Si", 0.3335, 0.9995, 0.0575], ["Si", 0.1661, 0.1659, 0.0571], ["Si", 0.3332, 0.4993, 0.0575], ["Si", 0.4993, 0.8321, 0.058], ["Si", 0.4996, 0.3328, 0.0575], ["Si", 0.6657, 0.6649, 0.0575], ["Si", 0.8333, 0.9993, 0.0579], ["Si", 0.6663, 0.1669, 0.0573], ["Si", 0.8327, 0.4985, 0.0576], ["Si", 1.0, 0.8328, 0.0579], ["Si", 0.9996, 0.3323, 0.0574], ["C", 0.1667, 0.5, 0.0722], ["C", 0.3333, 0.8333, 0.0722], ["C", 0.1667, 1.0, 0.0722], ["C", 0.3333, 0.3333, 0.0722], ["C", 0.5, 0.6667, 0.0722], ["C", 0.5, 0.1667, 0.0722], ["C", 0.6667, 0.5, 0.0722], ["C", 0.8333, 0.8333, 0.0722], ["C", 0.6667, 1.0, 0.0722], ["C", 0.8333, 0.3333, 0.0722], ["C", 0.0, 0.6667, 0.0722], ["C", 0.0, 0.1667, 0.0722], ["Si", 0.1667, 0.5, 0.1157], ["Si", 0.3333, 0.8333, 0.1157], ["Si", 0.1667, 1.0, 0.1157], ["Si", 0.3333, 0.3333, 0.1157], ["Si", 0.5, 0.6667, 0.1157], ["Si", 0.5, 0.1667, 0.1157], ["Si", 0.6667, 0.5, 0.1157], ["Si", 0.8333, 0.8333, 0.1157], ["Si", 0.6667, 1.0, 0.1157], ["Si", 0.8333, 0.3333, 0.1157], ["Si", 0.0, 0.6667, 0.1157], ["Si", 0.0, 0.1667, 0.1157], ["C", 0.1667, 0.6667, 0.1302], ["C", 0.3333, 0.0, 0.1302], ["C", 0.1667, 0.1667, 0.1302], ["C", 0.3333, 0.5, 0.1302], ["C", 0.5, 0.8333, 0.1302], ["C", 0.5, 0.3333, 0.1302], ["C", 0.6667, 0.6667, 0.1302], ["C", 0.8333, 0.0, 0.1302], ["C", 0.6667, 0.1667, 0.1302], ["C", 0.8333, 0.5, 0.1302], ["C", 0.0, 0.8333, 0.1302], ["C", 0.0, 0.3333, 0.1302], ["Si", 0.1667, 0.6667, 0.1736], ["Si", 0.3333, 0.0, 0.1736], ["Si", 0.1667, 0.1667, 0.1736], ["Si", 0.3333, 0.5, 0.1736], ["Si", 0.5, 0.8333, 0.1736], ["Si", 0.5, 0.3333, 0.1736], ["Si", 0.6667, 0.6667, 0.1736], ["Si", 0.8333, 0.0, 0.1736], ["Si", 0.6667, 0.1667, 0.1736], ["Si", 0.8333, 0.5, 0.1736], ["Si", 0.0, 0.8333, 0.1736], ["Si", 0.0, 0.3333, 0.1736], ["C", 1.0, 0.5, 0.1879], ["C", 0.1667, 0.8333, 0.1879], ["C", 0.0, 0.0, 0.1879], ["C", 0.1667, 0.3333, 0.1879], ["C", 0.3333, 0.6667, 0.1879], ["C", 0.3333, 0.1667, 0.1879], ["C", 0.5, 0.5, 0.1879], ["C", 0.6667, 0.8333, 0.1879], ["C", 0.5, 1.0, 0.1879], ["C", 0.6667, 0.3333, 0.1879], ["C", 0.8333, 0.6667, 0.1879], ["C", 0.8333, 0.1667, 0.1879], ["Si", 1.0, 0.5, 0.2314], ["Si", 0.1667, 0.8333, 0.2314], ["Si", 0.0, 0.0, 0.2314], ["Si", 0.1667, 0.3333, 0.2314], ["Si", 0.3333, 0.6667, 0.2314], ["Si", 0.3333, 0.1667, 0.2314], ["Si", 0.5, 0.5, 0.2314], ["Si", 0.6667, 0.8333, 0.2314], ["Si", 0.5, 1.0, 0.2314], ["Si", 0.6667, 0.3333, 0.2314], ["Si", 0.8333, 0.6667, 0.2314], ["Si", 0.8333, 0.1667, 0.2314], ["C", 0.1667, 0.6667, 0.2459], ["C", 0.3333, 0.0, 0.2459], ["C", 0.1667, 0.1667, 0.2459], ["C", 0.3333, 0.5, 0.2459], ["C", 0.5, 0.8333, 0.2459], ["C", 0.5, 0.3333, 0.2459], ["C", 0.6667, 0.6667, 0.2459], ["C", 0.8333, 0.0, 0.2459], ["C", 0.6667, 0.1667, 0.2459], ["C", 0.8333, 0.5, 0.2459], ["C", 0.0, 0.8333, 0.2459], ["C", 0.0, 0.3333, 0.2459], ["H", 0.1667, 0.6667, 0.2705], ["H", 0.3333, 0.0, 0.2705], ["H", 0.1667, 0.1667, 0.2705], ["H", 0.3333, 0.5, 0.2705], ["H", 0.5, 0.8333, 0.2705], ["H", 0.5, 0.3333, 0.2705], ["H", 0.6667, 0.6667, 0.2705], ["H", 0.8333, 0.0, 0.2705], ["H", 0.6667, 0.1667, 0.2705], ["H", 0.8333, 0.5, 0.2705], ["H", 0.0, 0.8333, 0.2705], ["H", 0.0, 0.3333, 0.2705], ["O", 0.0027, 0.5255, 0.6681], ["O", 0.2768, 0.1689, 0.9059], ["Sc", 0.7468, 0.2287, 0.7555], ["O", 0.2865, 0.0732, 0.7863], ["Sc", 0.9986, 0.2995, 0.9328], ["O", 0.2869, 0.6471, 0.7285], ["O", 0.1993, 0.4306, 0.8426], ["Sc", 0.9815, 0.2529, 0.8129], ["O", 0.817, 0.6591, 0.6677], ["O", 0.2918, 0.5725, 0.7855], ["Sc", 0.3502, 0.5362, 0.9316], ["O", 0.678, 0.8581, 0.729], ["O", 0.167, 0.4407, 0.9044], ["O", 0.1743, 0.3434, 0.6671], ["Sc", 0.243, 0.7769, 0.8186], ["O", 0.6237, 0.3345, 0.8437], ["O", 0.7812, 0.0955, 0.7889], ["O", 0.852, 0.1511, 0.7272], ["O", 0.3981, 0.7236, 0.9078], ["Sc", 0.1115, 0.0356, 0.8183], ["Sc", 0.8816, 0.0099, 0.7579], ["O", 0.5563, 0.2781, 0.9002], ["O", 0.5276, 0.5562, 0.8374], ["O", 0.7137, 0.8772, 0.9078], ["Sc", 0.3515, 0.9824, 0.7532], ["O", 0.3054, 0.1976, 0.8441], ["Sc", 0.888, 0.9831, 0.8754], ["O", 0.8032, 0.6039, 0.8475], ["O", 0.7939, 0.6393, 0.7261], ["Sc", 0.8304, 0.5038, 0.6953], ["O", 0.1671, 0.8366, 0.9621], ["Ti", 0.1236, 0.55, 0.7604], ["O", 0.6483, 0.2994, 0.7853], ["O", 0.168, 0.8542, 0.7271], ["Sc", 0.0418, 0.4769, 0.8735], ["O", 0.4316, 0.3698, 0.7778], ["Sc", 0.2324, 0.7443, 0.9281], ["O", 0.5196, 0.0336, 0.8509], ["O", 0.3161, 0.6578, 0.6684], ["Sc", 0.6938, 0.2248, 0.8741], ["O", 0.502, 0.5247, 0.6689], ["O", 0.9796, 0.8789, 0.9029], ["O", 0.6683, 0.8282, 0.9633], ["Sc", 0.4588, 0.2514, 0.8092], ["O", 0.9882, 0.9732, 0.9617], ["Sc", 0.1958, 0.2763, 0.8778], ["O", 0.1171, 0.6992, 0.7797], ["Sc", 0.4823, 0.719, 0.7553], ["O", 0.0313, 0.1456, 0.8451], ["Sc", 0.0039, 0.7512, 0.8676], ["Ti", 0.4526, 0.3083, 0.93], ["Sc", 0.2395, 0.224, 0.7542], ["O", 0.938, 0.8747, 0.842], ["O", 0.0429, 0.6341, 0.9027], ["O", 0.558, 0.0648, 0.7296], ["Sc", 0.3541, 0.067, 0.8726], ["O", 0.1984, 0.9083, 0.8433], ["O", 0.4256, 0.4347, 0.902], ["Sc", 0.1713, 0.692, 0.696], ["O", 0.4784, 0.4757, 0.9604], ["O", 0.3403, 0.1593, 0.6675], ["Sc", 0.6283, 0.4668, 0.7554], ["O", 0.6702, 0.8445, 0.6679], ["O", 0.6733, 0.3421, 0.6669], ["O", 0.9652, 0.3922, 0.7791], ["O", 0.9305, 0.8721, 0.7812], ["O", 0.0054, 0.5608, 0.7278], ["Sc", 0.8072, 0.7814, 0.9331], ["Sc", 0.329, 0.5009, 0.6977], ["O", 0.3966, 0.7389, 0.8398], ["Ti", 0.6648, 0.9868, 0.9401], ["O", 0.0512, 0.0557, 0.7269], ["O", 0.0193, 0.0235, 0.668], ["O", 0.3352, 0.163, 0.9614], ["O", 0.0586, 0.6169, 0.8398], ["O", 0.1704, 0.3429, 0.9611], ["Sc", 0.1704, 0.0048, 0.6959], ["O", 0.3142, 0.6579, 0.9632], ["Sc", 0.0212, 0.1948, 0.6972], ["O", 0.6082, 0.7669, 0.7922], ["Sc", 0.8153, 0.4562, 0.8185], ["O", 0.8211, 0.1435, 0.9613], ["O", 0.0734, 0.166, 0.7849], ["Sc", 0.9644, 0.7317, 0.756], ["O", 0.6537, 0.3454, 0.96], ["Sc", 0.1561, 0.994, 0.9334], ["O", 0.8394, 0.1596, 0.6682], ["O", 0.1698, 0.8436, 0.6671], ["Sc", 0.5996, 0.941, 0.8121], ["Sc", 0.5182, 0.1901, 0.6963], ["O", 0.3481, 0.1449, 0.7257], ["O", 0.9847, 0.477, 0.9613], ["Sc", 0.541, 0.8667, 0.8785], ["Sc", 0.6089, 0.4828, 0.8723], ["O", 0.7034, 0.9078, 0.8474], ["O", 0.789, 0.5886, 0.7862], ["O", 0.873, 0.3187, 0.8433], ["O", 0.5151, 0.9808, 0.9623], ["Ti", 0.3687, 0.5655, 0.8244], ["O", 0.4233, 0.8844, 0.7837], ["O", 0.1885, 0.345, 0.7263], ["O", 0.6353, 0.0573, 0.9046], ["O", 0.8443, 0.658, 0.9634], ["Sc", 0.762, 0.7357, 0.8164], ["Sc", 0.6757, 0.0056, 0.698], ["O", 0.739, 0.5896, 0.9085], ["O", 0.6834, 0.3516, 0.7255], ["O", 0.8651, 0.3522, 0.904], ["O", 0.0045, 0.1602, 0.9032], ["Sc", 0.8355, 0.4951, 0.9328], ["Sc", 0.6733, 0.6949, 0.6979], ["O", 0.5066, 0.5694, 0.7289], ["O", 0.5196, 0.0222, 0.669], ["O", 0.2729, 0.9221, 0.9058]]}, "definitions": "The barrier for holes is the channel's valence edge less the insulator's, and that for electrons is the insulator's conduction edge less the channel's. By our own rule, the glass's valence edge passes over one filled level for every 20 anions, which in oxides usually puts it 0.2 to 0.7 eV under the highest, and with nitrogen can put it further. Its conduction edge passes over up to as many empty levels that are spread over fewer than ten atoms.", "run_times": ["r²SCAN and HSE06 on the channel's crystal (8 atoms): 8 s on 16 vCPUs (Intel Xeon).", "melt, quench and vibrations of the glass with PET-MAD, 6 runs (107 atoms): 843 to 2,579 s each on 4 vCPUs (AMD EPYC, Intel Xeon).", "r²SCAN relaxation of the glass in the DFT code, 6 runs (107 atoms): 112 to 382 s each on 16 vCPUs (AMD EPYC, Intel Xeon).", "levels of the glass in the DFT code, once with HSE06 and twice with dielectric-dependent PBE0, 6 runs (107 atoms): 259 to 452 s each on 16 vCPUs (AMD EPYC, Intel Xeon).", "melt and quench of the insulator on the channel with PET-MAD, 10 runs (282 atoms): 855 to 9,969 s each on 16 vCPUs (AMD EPYC, Intel Xeon).", "r²SCAN relaxation of the stack in the DFT code, 10 runs (378 atoms): 198 to 500 s each on 16 vCPUs (AMD EPYC, Intel Xeon)."]}